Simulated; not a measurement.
{"material": "amorphous Hf₇₅Sr₂₅ oxide", "nominal_atomic_percent": {"Hf": 27.27, "O": 63.64, "Sr": 9.09}, "how_its_cells_were_made": "The learned potential PET-MAD-S 1.6 cooled 6 melts of about 99 atoms (starting temperature 4300 to 4500 K) at 95 to 99 K/ps, with its pressure corrected to DFT's, to 45% of their starting temperature, and then to 300 K in a few ps. VASP, in r²SCAN+rVV10 without spin, then relaxed each glass's atoms and volume at 0 K. Springs kept the hot anions from pairing. So fast a quench leaves more disorder than a real glass has, and the composition may really crystallise or unmix.", "cell": "Number 5 of 6. One cell's values scatter about the glass's.", "atoms_in_the_cell": {"Hf": 27, "O": 63, "Sr": 9}, "structure": {"method": "A learned potential's quench, last relaxed in r²SCAN+rVV10 by our DFT code.", "cubic_cell_side_angstrom": 10.973, "positions_angstrom": {"Hf": [[3.7, 4.44, 10.62], [10.68, 0.53, 7.04], [7.17, 2.94, 0.27], [7.98, 0.49, 9.4], [8.1, 10.56, 5.31], [3.76, 1.86, 1.43], [1.25, 1.13, 10.09], [2.69, 9.93, 7.28], [10.27, 9.38, 2.85], [1.05, 6.13, 9.18], [1.04, 3.68, 1.36], [4.84, 6.25, 7.96], [2.99, 7.06, 5.59], [6.31, 6.29, 10.83], [4.53, 0.48, 9.48], [10.88, 8.1, 6.57], [6.74, 3.38, 3.7], [10.14, 3.52, 9.1], [0.86, 6.72, 3.19], [4.63, 1.25, 4.78], [10.66, 9.29, 9.93], [2.8, 9.82, 3.17], [8.78, 6.2, 8.15], [1.24, 1.45, 4.4], [5.32, 9.19, 5.44], [4.84, 6.86, 2.59], [6.85, 8.68, 8.64]], "O": [[3.0, 0.89, 3.23], [6.81, 1.06, 4.93], [7.63, 4.9, 0.3], [6.83, 9.58, 6.83], [0.72, 10.81, 3.24], [1.28, 8.49, 2.5], [0.78, 7.61, 10.55], [4.39, 6.04, 0.74], [5.44, 4.87, 9.4], [8.65, 0.71, 7.24], [10.4, 7.52, 8.43], [8.91, 4.3, 7.62], [10.15, 0.39, 9.99], [2.82, 9.04, 5.0], [9.39, 6.75, 6.29], [1.64, 4.77, 10.65], [8.37, 2.61, 9.54], [7.87, 7.17, 9.79], [10.75, 2.86, 10.95], [8.83, 10.69, 3.34], [0.37, 2.03, 8.3], [0.87, 3.19, 3.39], [10.05, 5.41, 9.76], [5.8, 5.09, 3.21], [0.14, 5.38, 1.98], [4.35, 0.21, 0.5], [3.71, 5.38, 6.44], [8.68, 9.51, 9.02], [10.54, 1.86, 5.5], [5.0, 7.36, 4.57], [1.86, 7.82, 7.25], [7.1, 9.06, 4.42], [7.91, 2.86, 2.13], [3.11, 5.95, 9.1], [5.22, 3.09, 0.45], [6.55, 7.41, 1.58], [6.84, 6.62, 7.42], [2.87, 6.35, 3.52], [5.39, 3.1, 5.34], [6.11, 1.49, 8.79], [4.36, 8.02, 6.92], [3.05, 3.84, 1.62], [2.85, 2.29, 5.35], [0.51, 9.82, 7.99], [7.6, 0.89, 0.38], [6.31, 10.17, 9.79], [0.65, 4.65, 7.82], [5.12, 2.16, 2.94], [3.88, 9.67, 8.87], [10.0, 9.72, 5.72], [9.89, 7.48, 3.35], [9.81, 9.27, 0.95], [4.33, 10.86, 6.33], [0.89, 6.69, 5.21], [5.33, 7.55, 9.51], [1.47, 0.16, 6.03], [8.07, 4.2, 4.86], [4.83, 10.33, 3.8], [1.67, 1.63, 1.07], [1.42, 10.21, 10.56], [2.64, 0.73, 8.48], [3.19, 2.46, 10.09], [3.97, 8.63, 2.04]], "Sr": [[3.14, 8.38, 10.73], [3.58, 4.14, 4.06], [2.6, 3.12, 7.57], [9.69, 1.19, 1.54], [10.35, 4.34, 5.53], [7.15, 2.77, 7.0], [6.45, 10.08, 1.88], [9.39, 6.62, 0.82], [7.57, 6.64, 4.69]]}}, "density": {"method": "The volume that VASP's r²SCAN+rVV10 gave after the learned potential's quench.", "known_error": "It was 4% from the measured density (root mean square) in 45 oxide glasses and dense films.", "g_per_cm3": 8.31}, "thermal_conductivity": {"method": "Calculated by the harmonic theory of Allen and Feldman, in r²SCAN+rVV10 without spin, by our plane-wave PAW DFT code. That relaxed the cell's atoms again at its volume, to 0.003 eV/Å, and found its force constants by perturbation theory, at 500 eV and Γ. They were interpolated to 4×4×4 wavevectors, with the long-ranged forces of the Born charges. A mode's diffusivity sums its couplings to the others by the heat flux, and we gave that sum's delta function a Gaussian's standard deviation of 1.1 meV, which is four spacings of the lower half of the modes. The modes have Bose–Einstein statistics, and the structure is frozen at every temperature. Anharmonicity, the long free paths of sound waves, any electrons' heat and a film's interfaces are left out.", "known_error": "It usually reads low, and it failed its check on films. For about 55 bulk oxide glasses at room temperature, it gave a median 0.8 of the measured value, and 0.65 to 1.1 for eight in ten. About a quarter of those were measured as diffusivities, which we multiplied by our own heat capacities. For 19 oxide and nitride films the median was 0.8 too, but that range was 0.5 to 1.6, and it predicted the changes between one laboratory's films no better than assuming none. In–Zn and In–Ga–Zn oxides read 0.45 to 0.75, and no oxide of Hf or Zr could be checked. Other temperatures are nearly unchecked, and the cold values can be much lower still, as Si₃N₄'s was at 100 K.", "at_300_k_w_per_m_k": 0.742, "along_x_y_and_z_at_300_k_w_per_m_k": [0.754, 0.79, 0.681], "by_temperature_w_per_m_k": {"100 K": 0.388, "150 K": 0.521, "200 K": 0.62, "250 K": 0.691, "300 K": 0.742, "400 K": 0.804, "500 K": 0.838, "600 K": 0.858}}, "dielectric_response": {"method": "Perturbation theory in r²SCAN+rVV10 by our DFT code, on a shifted 2×2×2 mesh, with the ions' part from the harmonic modes at Γ. One soft mode can dominate that part in a cell.", "known_error": "These weren't themselves checked against measurements. In 356 oxide cells both constants were a median 2% above those of a method in VASP, whose static constant erred by about 25% against measured oxides. That one was 1.6 to 1.8 times too high for five of nine films with much La or Zr, and only 0.4 to 0.6 of the four highest measured constants, those of Nb₂O₅, SrTa₂O₆, LaLuO₃ and a bismuth borate.", "electronic_dielectric_constant": 4.04, "static_dielectric_constant": 17.9, "mean_born_charges_e": {"Hf": 4.73, "O": -2.4, "Sr": 2.62}}, "run_times": ["r²SCAN+rVV10 relaxation, perturbation theory with a field and Allen–Feldman sums in our DFT code (99 atoms): 861 s on 16 vCPUs (AMD EPYC)."]}